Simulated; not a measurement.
{"formula": "InBr", "space_group": "Cmcm", "property": "the electronic and static permittivities, Born charges and optical vibrations at Γ", "method": {"name": "the dielectric response, starting from the crystal as relaxed in r²SCAN+rVV10", "program": "our DFT code", "run_in": "r²SCAN+rVV10", "as_run": ["Our DFT code calculated the response to a field by perturbation theory in r²SCAN, and the vibrations at Γ from displacements in r²SCAN+rVV10, for the relaxed crystal."], "by_quantity": ["birefringence: r²SCAN, of the electrons alone, at long wavelengths; in size", "electronic permittivity: r²SCAN", "refractive index: r²SCAN, of the electrons alone, at long wavelengths"], "in_general": "Perturbation theory gives the electronic permittivity and, except in most magnets, the Born charges. Where it can't take the ground state's functional, another stands in. Harmonic vibrations give the ions' part. Against measurements, r²SCAN's electronic permittivity was typically 5% off (HSE06's 2%), at worst 31% high or 66% low, and the top frequency 3%. Across 120 crystals, r²SCAN's static permittivity was typically 4% off below 20, and 21% above. Our DFT code gives the electrons' response and force constants. A repeat uses VASP. Our own scripts take slopes where runs give only forces or Berry phases, impose symmetry and sum rules, find the modes, and apply Gonze and Lee's formulas.", "caveats": ["In our tests r²SCAN's ε∞ was 7% above measurement in GaAs, but 29% in Cu₂O, whose band edge has d states."]}, "notes": ["Our DFT code calculated the response to a field by perturbation theory in r²SCAN, and the vibrations at Γ from displacements in r²SCAN+rVV10, for the relaxed crystal."], "caution": "Some of these results are doubtful; see the notes after them.", "values": {"electronic_permittivity": "7.46 (in r²SCAN)", "static_permittivity": 46.3, "refractive_index": "2.731 (in r²SCAN)", "birefringence": "0.365 (in r²SCAN)", "lowest_optical_vibration_at_Γ_in_cm⁻¹": 22, "highest_vibration_at_Γ_without_the_longitudinal_shift_in_cm⁻¹": 102, "highest_vibration_at_Γ_with_the_longitudinal_shift_in_cm⁻¹": 141}, "structure": {"cell": {"a": 4.515, "b": 12.204, "c": 4.516}, "sites": [["In", "4c", 0, 0.1041, 0.25], ["Br", "4c", 0, 0.3482, 0.25]], "relaxed_in": "r²SCAN+rVV10", "starting_structure": "a measured one from the Crystallography Open Database"}, "notes_on_the_results": {"notes": ["Electronic permittivity ε∞, with the ions held: 6.43 along a, 7.54 along b and 8.41 along c, with a mean of 7.46. Well below the gap and above the vibrations, the mean gives a refractive index of 2.731, and the birefringence is 0.365. In r²SCAN, whose gaps are usually too narrow, the least direct gap is only 1.42 eV, so the index and the figures that follow from it may be too large. In our tests r²SCAN's ε∞ was 7% above measurement in GaAs, but 29% in Cu₂O, whose band edge has d states.", "Born charges in e, as means over directions: In +2.41, Br −2.41.", "Static permittivity, with the ions free and the cell held: 33.3 along a, 29.4 along b and 76.1 along c, with a mean of 46.3. Of the 38.8 that the ions add to the mean, 22.6 comes from the vibration at 38 cm⁻¹ (kinetic energy 59% Br and 41% In), 8.96 from that at 56 cm⁻¹ (59% Br and 41% In) and 7.29 from that at 71 cm⁻¹ (59% Br and 41% In). The polar vibrations' mean frequency, weighted by what each adds and taken over inverse squares, is 44 cm⁻¹.", "Optical vibrations at Γ, without the longitudinal shift, in cm⁻¹: 22, 38*, 53, 56*, 71*, 73, 74, 78, 102. Those marked * are infrared-active. The lowest one's kinetic energy is 99% In, and the highest one's 54% Br and 46% In. With the field that a long polar wave brings, the highest frequency in any direction is 141 cm⁻¹."], "on_the_method": {"caveats": ["In r²SCAN, whose gaps are usually too narrow, the least direct gap is only 1.42 eV, so the index and the figures that follow from it may be too large."]}}, "run_times": {"this_calculation": ["Our DFT code, r²SCAN+rVV10 finite-difference Γ-point phonons with their ground state (4 atoms, 200 k-points): 44 s on 16 vCPUs (AMD EPYC).", "Our DFT code, r²SCAN DFPT permittivity and Born charges with their ground state (4 atoms, 200 k-points, 1,200-point k-mesh for the field's response in a reduced basis): 3.0 min on 4 vCPUs (AMD EPYC).", "Together these used 24 vCPU-minutes."]}}